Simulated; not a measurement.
{"formula": "FeTi2O5", "space_group": "Cmcm", "property": "phonon spectrum", "method": {"name": "harmonic phonons by finite displacements in r²SCAN+U", "program": "The DFT code for the forces and phonopy 4.13 for the interpolation, with our own scripts for the force constants and sums", "known_error": "In our tests of r²SCAN on magnetic insulators, mostly with a U, the highest optical frequency at Γ, without any longitudinal shift, was typically 1% from the measured one and at worst 35% (17 crystals), and the entropy, which lacks the spins' part, up to 22% too low (4)."}, "notes": ["The force constants are from frozen waves at 12 distinct wavevectors, on a superlattice that is at least 10 Å across.", "Its magnetic state has less symmetry than its space group, as has any distortion that comes with it, which can split modes, and where it makes two kinds of one named point, the softer is listed.", "The LO–TO splitting is from Born charges and ε∞ found by perturbation theory with PBEsol+U, on the crystal as relaxed in PBEsol+U, with a U of 3.5 eV on Fe, so the longitudinal modes and the highest frequency are less sure than the rest.", "The optical frequencies at Γ are without the shift of the longitudinal modes.", "The sums over the modes are given whether or not the crystal survives to each temperature, and leave out anharmonicity, thermal expansion and the spins' part.", "An instability between the calculated wavevectors could be missed, as could a weak one to a uniform strain.", "The Debye temperature is that of a Debye spectrum with the same mean frequency, and can lie far from the usual one, which rests on the sound waves.", "The dispersion's lines are in the reciprocal axes of the conventional cell, and run from Γ up to the wave that doubles the primitive cell. A point with * is interpolated, which is least sure for the lowest branches, and can make a real mode imaginary. At ζ = 0 the longitudinal modes have their shift for that direction. The moments make some equivalent directions unlike. Each line is only one of those, and its indices don't say which.", "Wavevectors q are in the reciprocal axes of the conventional cell. After ≡ comes the shortest equivalent one.", "The remaining notes are on the crystal's structure and ground state.", "In our tests on oxides, the gap in r²SCAN with a U missed measured ones by 0.5 eV on average, and was about as often too wide as too narrow.", "r²SCAN+U can choose the wrong magnetic order, or give one to a crystal that really has none."], "structure": {"cell": {"a": 3.738, "b": 9.823, "c": 10.126}, "sites": [["Fe", "4c", 0, 0.1923, 0.25], ["Ti", "8f", 0, 0.1337, 0.5665], ["O", "4c", 0, 0.7934, 0.25], ["O", "8f", 0, 0.0456, 0.1117], ["O", "8f", 0, 0.3138, 0.0583]], "relaxed_in": "r²SCAN+U (U = 2.5 eV on Fe and 1.4 eV on Ti)", "starting_structure": "a calculated one from the Materials Project"}, "values": {"has_imaginary_modes": false, "highest_frequency_cm-1": 843, "optical_frequencies_at_gamma_cm-1": [101, 107, 131, 161, 162, 163, 167, 170, 205, 209, 215, 223, 227, 259, 269, 275, 276, 283, 286, 302, 320, 321, 336, 348, 364, 384, 408, 416, 429, 430, 451, 466, 482, 486, 503, 505, 552, 603, 612, 621, 634, 692, 727, 742, 764], "highest_longitudinal_frequency_at_gamma_cm-1": 838, "frequencies_at_zone_boundary_cm-1": {"q = (0, 0, 1/2)": [62, 62, 63, 63, 129, 129, 150, 150, 166, 166, 185, 185, 207, 207, 234, 234, 266, 266, 280, 280, 294, 294, 320, 320, 341, 341, 372, 372, 397, 397, 416, 416, 468, 468, 488, 488, 491, 491, 579, 579, 617, 617, 631, 631, 733, 733, 754, 754], "q = (1, 0, 0) ≡ (0, 1, 0)": [85, 115, 124, 128, 130, 140, 151, 154, 160, 162, 170, 184, 186, 205, 232, 235, 237, 239, 280, 281, 304, 313, 318, 324, 325, 328, 386, 387, 392, 395, 415, 420, 430, 450, 466, 486, 495, 505, 516, 567, 571, 581, 612, 622, 724, 779, 786, 843], "q = (1, 0, 1/2) ≡ (0, 1, 1/2)": [106, 106, 134, 134, 138, 138, 145, 145, 166, 166, 170, 170, 196, 196, 226, 226, 261, 261, 281, 281, 292, 292, 317, 317, 328, 328, 379, 379, 398, 398, 426, 426, 440, 440, 488, 488, 495, 495, 537, 537, 576, 576, 617, 617, 743, 743, 823, 823], "q = (1/2, 1/2, 0)": [109, 112, 135, 146, 149, 149, 166, 172, 177, 185, 188, 189, 228, 247, 256, 273, 284, 302, 322, 325, 330, 331, 346, 351, 354, 367, 374, 388, 391, 431, 436, 451, 453, 455, 469, 482, 491, 493, 516, 525, 607, 671, 686, 741, 774, 775, 779, 783], "q = (1/2, 1/2, 1/2)": [122, 122, 135, 135, 144, 144, 170, 170, 180, 180, 195, 195, 248, 248, 266, 266, 285, 285, 304, 304, 335, 335, 349, 349, 358, 358, 395, 395, 425, 425, 442, 442, 452, 452, 465, 465, 496, 496, 520, 520, 630, 630, 721, 721, 772, 772, 784, 784]}, "dispersion_cm-1": {"(ζ, 0, 0)": {"ζ = 0": [0, 0, 0, 101, 107, 131, 162, 163, 164, 167, 170, 205, 209, 215, 223, 227, 259, 269, 275, 276, 286, 296, 302, 320, 321, 336, 348, 364, 408, 416, 429, 430, 451, 465, 465, 482, 486, 503, 553, 603, 612, 621, 634, 692, 727, 742, 764, 783], "ζ = 1/2*": [108, 110, 138, 140, 155, 161, 164, 169, 176, 181, 185, 188, 228, 245, 256, 280, 282, 302, 308, 319, 323, 341, 349, 352, 359, 368, 389, 395, 409, 416, 422, 430, 456, 460, 466, 488, 492, 500, 516, 526, 606, 670, 686, 742, 775, 776, 778, 780], "ζ = 1": [85, 115, 124, 128, 130, 140, 151, 154, 160, 162, 170, 184, 186, 205, 232, 235, 237, 239, 280, 281, 304, 313, 318, 324, 325, 328, 386, 387, 392, 395, 415, 420, 430, 450, 466, 486, 495, 505, 516, 567, 571, 581, 612, 622, 724, 779, 786, 843]}, "(0, ζ, 0)": {"ζ = 0": [0, 0, 0, 101, 107, 131, 161, 162, 163, 167, 170, 205, 209, 215, 224, 227, 265, 269, 275, 276, 283, 286, 302, 321, 336, 348, 364, 384, 388, 408, 416, 430, 451, 465, 482, 486, 503, 505, 529, 553, 603, 612, 621, 645, 692, 742, 764, 838], "ζ = 1/2*": [54, 67, 112, 131, 132, 132, 146, 147, 157, 162, 178, 195, 202, 202, 212, 230, 246, 272, 278, 282, 285, 301, 307, 319, 327, 347, 381, 386, 386, 405, 415, 426, 448, 461, 467, 471, 489, 506, 536, 567, 582, 602, 612, 622, 719, 757, 780, 841], "ζ = 1": [85, 115, 124, 128, 130, 140, 151, 154, 160, 162, 170, 184, 186, 205, 232, 235, 237, 239, 280, 281, 304, 313, 318, 324, 325, 328, 386, 387, 392, 395, 415, 420, 430, 450, 466, 486, 495, 505, 516, 567, 571, 581, 612, 622, 724, 779, 786, 843]}, "(0, 0, ζ)": {"ζ = 0": [0, 0, 0, 101, 108, 131, 161, 162, 163, 167, 170, 205, 209, 215, 223, 245, 259, 275, 276, 283, 286, 302, 314, 320, 336, 348, 364, 371, 384, 408, 416, 429, 451, 465, 482, 486, 503, 505, 552, 603, 612, 616, 621, 634, 726, 727, 742, 764], "ζ = 1/4*": [32, 32, 66, 88, 93, 139, 157, 165, 167, 174, 176, 180, 205, 209, 239, 244, 251, 273, 277, 282, 291, 298, 318, 320, 337, 345, 367, 372, 388, 409, 410, 424, 456, 473, 480, 485, 499, 500, 562, 595, 613, 620, 622, 635, 729, 730, 746, 762], "ζ = 1/2": [62, 62, 63, 63, 129, 129, 150, 150, 166, 166, 185, 185, 207, 207, 234, 234, 266, 266, 280, 280, 294, 294, 320, 320, 341, 341, 372, 372, 397, 397, 416, 416, 468, 468, 488, 488, 491, 491, 579, 579, 617, 617, 631, 631, 733, 733, 754, 754]}}, "density_of_states": {"bin_width_cm-1": 50, "percent_of_modes": [0, 2, 9, 14, 6, 10, 11, 8, 8, 10, 4, 2, 3, 2, 3, 5, 1]}, "mean_frequency_cm-1": 373, "mean_frequency_by_element_cm-1": {"Fe": 200, "Ti": 313, "O": 431}, "debye_temperature_of_the_mean_frequency_K": 715, "widest_gap_cm-1": 0, "zero_point_energy_meV_per_atom": 69.3, "vibrational_free_energy_meV_per_atom": {"50 K": 69, "100 K": 68, "200 K": 61, "298 K": 46, "600 K": -34, "1000 K": -196}, "vibrational_entropy_J_per_K_mol_atoms": {"50 K": 0.7, "100 K": 3.6, "200 K": 11.0, "298 K": 17.7, "600 K": 32.5, "1000 K": 44.6}, "isochoric_heat_capacity_J_per_K_mol_atoms": {"50 K": 2.0, "100 K": 6.9, "200 K": 14.7, "298 K": 18.8, "600 K": 23.0, "1000 K": 24.2}, "isochoric_specific_heat_at_298_K_J_per_g_K": 0.649, "mean_on_site_force_constant_N_per_m": {"Fe": 159, "Ti": 351, "O": 211}, "rms_displacement_along_one_axis_at_298_K_Å": {"Fe": 0.077, "Ti": 0.067, "O": 0.083}, "rms_displacement_along_one_axis_at_0_K_Å": {"Fe": 0.043, "Ti": 0.039, "O": 0.057}, "rms_displacement_by_axis_at_298_K_Å": {"Fe": {"a": 0.084, "b": 0.071, "c": 0.074}, "Ti": {"a": 0.064, "b": 0.067, "c": 0.07}, "O": {"a": 0.093, "b": 0.077, "c": 0.077}}}, "ground_state": {"method": "r²SCAN+U", "program": "dft", "energy_above_hull_meV_per_atom": 2, "magnetic_order": "antiferromagnetic"}, "notes_on_the_results": {"notes": ["The zone's boundary is listed only where a wave doubles the cell. The softest mode there has 45% of its kinetic energy on Ti, 33% on O and 22% on Fe, and moves the atoms mostly along a.", "The spectrum has no gap wider than 6 cm⁻¹.", "The forces are those of its calculated antiferromagnetic order at 0 K."]}, "run_times": {"this_property": ["r²SCAN+U single point, 40 runs (32 atoms, 96 k-points, spin-polarised): 73 s to 10 min each on 4 vCPUs, summing to 3.0 h.", "r²SCAN+U single point, 57 runs (64 atoms, 48 k-points, spin-polarised): 6 to 11 s each on one H100 GPU, summing to 7.6 min.", "r²SCAN+U single point, 67 runs (64 atoms, 48 k-points, spin-polarised): 72 s to 9.3 min each on 16 vCPUs, summing to 3.1 h.", "PBEsol+U single point, 2 runs (32 atoms, 36 k-points, spin-polarised): 23 to 24 s each on 4 vCPUs (AMD EPYC).", "PBEsol+U single point (32 atoms, 120 k-points, spin-polarised): 24 s on 16 vCPUs (AMD EPYC).", "PBEsol+U search for the lowest filling of the orbitals (32 atoms, 8 k-points, spin-polarised, light settings): 73 s on 4 vCPUs (AMD EPYC).", "PBEsol+U relaxation (32 atoms, 36 k-points, spin-polarised, 6 steps): 23 s on 16 vCPUs (AMD EPYC).", "PBEsol+U single point with band energies, 2 runs (32 atoms, 120 k-points, spin-polarised): 14 s (bands at 10 k-points) and 39 s (bands at 77 k-points) on 16 vCPUs (AMD EPYC).", "PBEsol+U DFPT permittivity and Born charges with their ground state (32 atoms, 81 k-points, 160-point k-mesh for the field's response in a reduced basis, spin-polarised): 12 min on 32 vCPUs (AMD EPYC).", "phonopy, phonon spectrum and thermal properties from given force constants (16 atoms): 12 s on 4 vCPUs (Intel Xeon).", "phonopy, phonon density of states from given force constants (16 atoms): 3 s on 4 vCPUs (AMD EPYC).", "phonopy, phonon dispersion from given force constants (16 atoms): 2 s on 4 vCPUs (Intel Xeon).", "Together these used 69 vCPU-hours and 7.6 min of an H100."]}}